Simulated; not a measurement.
{"fragment": "BHI", "formula": "BHI", "face": "Cu(111)", "about": "Part of a network of reactions for the thermal atomic layer deposition of Cu on itself. The slab was cut from the crystal at rev-vdW-DF2's lattice (a = 3.608 Å), and is 6.2 Å thick, with its lowest 50% of atoms held. In rev-vdW-DF2's tests of this slab with Cl, CO and an adatom, a finer k-mesh than the energies' moved an energy of adsorption by up to 0.02 eV (1.4%), a wider cell (where the site was the same) by 0.03 eV (2.2%), and more held layers by 0.04 eV (3.0%), where the percentages are of those energies' mean size.", "method": "Plane-wave PAW DFT. rev-vdW-DF2 made the structures and vibrations, from starts that learned potentials proposed, and r²SCAN+rVV10, optB88-vdW and RPBE are single points on those structures. optB88-vdW is close kin to rev-vdW-DF2, so their agreement shows little, and RPBE has no dispersion, so it binds large fragments too weakly. A star marks what is adsorbed. Each fragment is alone in its cell on a clean face, where a film that grows is crowded and rough. Energies are electronic, with no zero-point energy unless they say so. The slab is Cu64, with its lowest 32 atoms held, in a cell of 0.90 nm² by 22.5 Å, with a dipole correction. Its k-mesh is 2×2 shifted for structures and 4×4 shifted for energies, which are extrapolated from a Gaussian smearing of 0.2 eV. Each energy had a search for lower electronic states. rev-vdW-DF2's also tested for a magnet, and the other methods have spin only where it found one. Free molecules and solids were relaxed in rev-vdW-DF2 too, in cells and meshes of their own, and each method has one cutoff for them and the slab. Atoms count as bonded within 1.22 times the sum of their covalent radii plus 0.1 Å, and hollows of different stacking aren't told apart. Wavenumbers are with the slab held still, so by the reduced mass the stretch of a bond to one of its atoms is too low, by up to about half where that atom is much the lighter.", "search": "The learned potential PET-MAD relaxed 40 starts, which were made by docking it at random sites. Another learned potential relaxed 96 more starts. DFT relaxed 4 of the proposed structures.", "known_errors": ["Against 9 binding energies of H, O and small molecules on Ru, Rh and Ir, derived from measurements, the mean absolute error was 0.33 eV (29% of the mean size) in rev-vdW-DF2, 0.49 (43%) in r²SCAN+rVV10, 0.33 (29%) in optB88-vdW and 0.29 (25%) in RPBE. In rev-vdW-DF2, all of them were too strong. RPBE's error is mostly that of NH₃ and two alkanes, which it binds too weakly or not at all. In rev-vdW-DF2, 7 differences between them of over 0.2 eV (0.61 on average) were 25% off, and 100% had the right sign. So rev-vdW-DF2 missed our pass mark (0.2 eV and 25%, with differences under 50% off and 85% right in sign). Trends between faces are barely tested. No measured case had a halogen, a precursor or a large ligand, or was on Mo or a compound.", "A random 75 early fragments were searched again, about three times as hard and from another seed. In rev-vdW-DF2 that found a state over 0.1 eV lower (3% of a mean formation energy) in 6 of them, by at most 0.8 eV. The larger ones among them had had about 50 to 65 starts on PET-MAD, where later ones have 112."], "first_starts_that_became_something_else_on_PET-MAD": {"BH* + I*": 40}, "formation_energy_eV": {"reaction": "BH3(g) + HI(g) → BHI* + 1.5 H2(g)", "rev-vdW-DF2": -1.63, "r²SCAN+rVV10": -1.93, "optB88-vdW": -1.54, "RPBE": -0.84, "range": "1.09 eV, 73% of their mean size (0.39 eV without RPBE)", "signs": "agree"}, "in_rev-vdW-DF2": {"bonded": "B to 3 Cu; I to 2 Cu", "bonds_to_the_slab_Å": {"B1–Cu(s)": [2.07, 2.11, 2.14], "I3–Cu(s)": [2.7, 3.02]}, "own_bonds_Å": {"B1–H2": 1.2, "B1–I3": 2.3}, "bader_charge_e": -0.2, "bader_charges_e": {"B1": 0.51, "H2": -0.56, "I3": -0.15}, "work_function_eV": {"clean": 5.02, "with_it": 4.73}, "d_band_centre_of_the_bonded_atoms_when_clean_eV": -2.44, "largest_move_of_a_slab_atom_Å": 0.09, "wavenumbers_cm-1": "15 57 79 201 347 457 512 762 2519", "structure_Å": "B1 0.00 0.00 1.54; H2 0.68 0.37 2.46; I3 -1.87 -0.89 2.54; Cu(s) -0.04 -1.49 0.05; Cu(s) -1.35 0.77 0.07; Cu(s) 1.19 0.74 0.02; Cu(s) -2.68 -1.51 0.03"}, "doubts": ["Some of these results are doubtful; see the notes after them."], "notes_on_the_results": {"doubts": ["In DFT 2 of its 4 starts didn't stay whole, and the lowest of those became BH* + I*, so this minimum may be a high and short-lived one, whose energy is no guide to how strongly the face binds it."]}, "run_times": ["a search for a fragment's poses with the learned potential PET-MAD (67 atoms): 141 s on 16 vCPUs (AMD EPYC).", "relaxations with a learned potential, and not DFT (67 atoms): 16 s on one shared H100.", "rev-vdW-DF2 relaxation of a slab, 5 runs (64 to 67 atoms): 33 to 101 s each on 16 vCPUs (AMD EPYC, Intel Xeon).", "rev-vdW-DF2 single point on a slab, with a search for lower electronic states, 3 runs (64 to 67 atoms): 61 to 339 s each on 16 vCPUs (AMD EPYC, Intel Xeon).", "r²SCAN+rVV10 single point on a slab, with a search for lower electronic states, 2 runs (64 to 67 atoms): 156 to 290 s each on 16 vCPUs (AMD EPYC).", "optB88-vdW single point on a slab, with a search for lower electronic states, 2 runs (64 to 67 atoms): 51 to 74 s each on 16 vCPUs (AMD EPYC).", "RPBE single point on a slab, with a search for lower electronic states, 2 runs (64 to 67 atoms): 42 to 100 s each on 16 vCPUs (AMD EPYC, Intel Xeon).", "rev-vdW-DF2 force constants of an adsorbate by finite differences in the DFT code (67 atoms): 743 s on 16 vCPUs (Intel Xeon)."]}